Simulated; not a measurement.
{"formula": "GaCrS3", "space_group": "C2/c", "property": "Bader charges", "method": {"name": "r²SCAN, with Bader's analysis of the density", "program": "our DFT code", "known_error": "In our tests on over 100 crystals, our DFT code's and VASP's mean charges of an element differed by 0.01 e in the median, and by about 0.3 e at most, in perchlorates, where our DFT code's match a calculation with all the electrons."}, "notes": ["A Bader charge is not an oxidation state: in a salt it's usually smaller, and in an alloy it also counts how the atoms share the space.", "Our own script averages the atoms' charges, and gives any maximum of the density on a bond between two like atoms of a non-metal or metalloid to those atoms.", "The remaining notes are on the crystal's structure and ground state.", "r²SCAN can choose the wrong magnetic order, or give one to a crystal that really has none."], "caution": "The crystal's structure or ground state is in some doubt; see the notes after the results.", "structure": {"cell": {"a": 11.558, "b": 10.629, "c": 6.221, "beta": 100.23}, "sites": [["Ga", "8f", 0.1822, 0.0939, 0.2981], ["Cr", "4e", 0, 0.4107, 0.25], ["Cr", "4e", 0, 0.7571, 0.25], ["S", "8f", 0.1097, 0.4129, 0.6215], ["S", "8f", 0.122, 0.267, 0.1023], ["S", "8f", 0.1273, 0.0899, 0.6276]], "relaxed_in": "r²SCAN", "starting_structure": "a calculated one from the Alexandria database"}, "values": {"mean_charges_e": {"Ga": 1.34, "Cr": 1.43, "S": -0.92}, "mean_basin_volumes_Å3": {"Ga": 12.4, "Cr": 9.8, "S": 23.9}}, "ground_state": {"method": "r²SCAN", "program": "our DFT code", "energy_above_hull_meV_per_atom": 43, "magnetic_order": "antiferromagnetic"}, "notes_on_the_results": {"notes": ["The remaining notes are on the crystal's structure and ground state.", "The crystal lies 43 meV per atom above another structure of this formula, one built by analogy with a form of GaCrSe₃, in space group Pnma.", "Without a U, the gap in r²SCAN of a compound with moments on an open d shell can be several times too narrow."]}, "run_times": {"this_property": ["Our DFT code, r²SCAN single point with Bader charges (40 atoms, 64 k-points, spin-polarised): 1.7 min on 16 vCPUs (AMD EPYC)."]}}